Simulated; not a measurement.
{"what": "The least recoil energy that knocks AlF off a surface, as in sputtering and in the ion step of plasma atomic layer etching", "surface": "bare Al(111), then modified (added F: 9 in the cell, or 10.9 per nm²)", "kick": "It's given to the group AlF, led by its Al, with ligands that it shared with its neighbours, along the outward normal. All its atoms get the same velocity, whereas a real collision usually hits one. Of a recoil of the Al alone, only 59% would be the motion of the group as a whole, so its threshold could be quite different.", "series": "Other records change the material, its ending, the modifier, its coverage, the kicked atoms or the angle.", "method": "Born–Oppenheimer molecular dynamics in plane-wave PAW DFT, with r²SCAN in VASP, a cutoff of 400 eV and no dipole correction. It has a shifted 2×2 mesh, Gaussian smearing of 0.2 eV, whose free energy it follows, and the PAW files Al and F.", "search": "The kicked atoms are given one common velocity, and the rest start still, at 0 K. Velocity Verlet moves them on VASP's forces, with no thermostat and a time step that keeps each move under about 0.1 Å. As bonds stretch, the electrons are solved again from spin-polarised starts, and a lower state is taken. A trial near the threshold then goes back to about where that state became the lower. The energy that it still gains is added to the outward motion of the kicked atoms and their ligands. A trial ends once the leading atom has turned back, or has come clear, with whatever it carries, by 2.5 Å more than the covalent radii's sum and at least 4 Å, or by 0.8 Å less once it's over the whole slab and pulled by under 0.2 eV/Å. One that does neither in 1.6 ps or 700 steps, or that nears the slab's next image, counts as not leaving. One that is clear counts as leaving if it has energy to spare. That is its kinetic energy along the normal, less the binding that remains and the numerical drift of the total energy, of which a hot molecule, or one with atoms that weren't kicked, is charged only its rise's share. The binding comes from the slab and the fragment calculated apart, each neutral and as it stands. Kicks are tried until one that takes it off and one that doesn't lie within 6%. That assumes that a stronger kick never does less, which can fail where the atom runs into others or can take them with it. Where that seemed likely, a weaker kick was tried too.", "limits": "This is one site and one direction, and counts only the first flight. What leaves is taken to be neutral, and the electrons stay in their lowest state that was found. Their total spin is free to change, which a real flight may be too quick for, and would then cost more. There are no vibrations, which would spread the threshold, and no spin–orbit coupling, which would lower it for a heavy open-shell atom. It isn't the ion energy at which sputtering begins, since an ion passes on only part of its energy, and that has to be turned outwards.", "check_against_measurements": "Three thresholds in r²SCAN were checked against electron-beam damage. A threshold's largest part is the energy to free an atom, which was checked by 24 elements' cohesive energies, without zero-point or spin–orbit terms. In r²SCAN those are a mean of 0.36 eV (6%) off, and the differences between elements 0.51 eV (25%), of which 94% have the right sign. The three thresholds meet the marks that were set beforehand, but those differences miss theirs, of 20%, so a comparison between elemental solids is rough. Al's own cohesive energy is 3.61 eV, 6.5% over the measured one (Kittel, 2005). Its bonds to other elements weren't checked.", "slab": "Al₆₀F₉, over 83 Å². The slab was cut from the bulk crystal, with 5 atomic layers. The lowest 2 are held at the bulk's places. The modified layer is the lowest, in r²SCAN+rVV10 in our DFT code, of those that learned potentials proposed after 8,672 trial structures. A plasma leaves a layer that is less ordered, and often thicker. Its lattice is r²SCAN+rVV10's, from our DFT code. Its free atoms were relaxed in r²SCAN in VASP, to a largest force of 0.02 eV/Å.", "threshold_in_r²SCAN": {"eV": 4.26, "between_eV": [4.147, 4.375], "found": "as the middle of those two kicks, to within 2.7%", "the_Al_leaves_just_above_it_as": "AlF", "ratio_to_the_frozen_removal_energy": 0.93}, "the_kicked_atoms": {"about": "In r²SCAN, before the kick. Bonds are judged by distance, up to 1.25 times the covalent radii's sum, but none is counted between a compound's cations, and only one for an H on a non-metal. Bader's charges scatter by about 0.1 e between like atoms.", "kicked_mass_Da": 46.0, "depth_of_the_Al_under_the_highest_atom_Å": 4.28, "bonds_to_the_rest_Å": {"Al–Al": [2.75, 2.79, 2.86, 2.87, 2.97, 2.98], "F–Al": [1.8]}, "bonds_within_the_group_Å": {"Al–F": [1.91]}, "in_the_way": "Going straight, a kicked F would pass 1.57 Å from Al 58. They're 1.80 Å apart at rest, and their covalent radii sum to 1.78. So it probably has to squeeze past, and the threshold may not be a measure of its bonds alone.", "Bader_charges_e": {"the_kicked_Al": 0.49, "the_whole_group": -0.44, "mean_of_the_atoms_that_hold_it": {"Al": 0.43}}}, "frozen_removal_energy": {"about": "The energy to take the kicked atoms far away with every atom frozen, theirs and the slab's, as single points on the r²SCAN structure. The slab and the free atoms are each neutral, and each the lowest that a few starting spins led to. The other methods start from r²SCAN's electronic states, and only rVV10 has long-range dispersion. Nothing relaxes, so it's more than a desorption energy.", "eV": {"r²SCAN": 4.59, "r²SCAN+rVV10": 4.8, "PBEsol": 4.42, "RPBE": 3.52}, "the_methods": "agree that it costs energy", "spread_eV": 1.28, "spread_%_of_r²SCAN's": 27.9, "moments_in_r²SCAN_μB": {"free AlF": 0, "the slab that is left": 0.42}}, "trials_in_r²SCAN": [{"kick_eV": 3.931, "outcome": "the Al turned back", "after_fs": 283, "steps_calculated": 91, "highest_rise_of_the_group's_centre_Å": 2.68, "drift_of_the_total_energy_%_of_the_kick": 0.9}, {"kick_eV": 4.147, "outcome": "the Al turned back", "after_fs": 599, "steps_calculated": 188, "highest_rise_of_the_group's_centre_Å": 3.77, "drift_of_the_total_energy_%_of_the_kick": -0.3}, {"kick_eV": 4.375, "outcome": "AlF leaves", "after_fs": 436, "steps_calculated": 139, "highest_rise_of_the_group's_centre_Å": 5.05, "kinetic_energy_along_the_normal_eV": 0.09, "binding_that_remains_eV": 0.04, "spare_eV": 0.06, "drift_of_the_total_energy_%_of_the_kick": -0.1}, {"kick_eV": 4.879, "outcome": "AlF leaves", "after_fs": 341, "steps_calculated": 111, "highest_rise_of_the_group's_centre_Å": 5.39, "kinetic_energy_along_the_normal_eV": 0.27, "binding_that_remains_eV": 0.04, "spare_eV": 0.2, "drift_of_the_total_energy_%_of_the_kick": 1.0}, {"kick_eV": 5.147, "outcome": "AlF leaves", "after_fs": 326, "steps_calculated": 107, "highest_rise_of_the_group's_centre_Å": 5.7, "kinetic_energy_along_the_normal_eV": 0.36, "binding_that_remains_eV": 0.06, "spare_eV": 0.26, "drift_of_the_total_energy_%_of_the_kick": 1.3}, {"kick_eV": 5.701, "outcome": "AlF leaves", "after_fs": 209, "steps_calculated": 73, "highest_rise_of_the_group's_centre_Å": 4.96, "kinetic_energy_along_the_normal_eV": 0.69, "binding_that_remains_eV": 0.03, "spare_eV": 0.59, "drift_of_the_total_energy_%_of_the_kick": 1.5}, {"kick_eV": 6.726, "outcome": "AlF leaves", "after_fs": 130, "steps_calculated": 55, "highest_rise_of_the_group's_centre_Å": 4.33, "kinetic_energy_along_the_normal_eV": 1.62, "binding_that_remains_eV": 0.09, "spare_eV": 1.45, "drift_of_the_total_energy_%_of_the_kick": 1.4}], "the_slowest_flight_that_left": {"about": "In r²SCAN, after the kick of 4.375 eV. The rise, the kinetic energy and the pull are along the normal, for the centre of mass of the kicked atoms with any ligands that hung on them, less any that have broken away. Their moment is that within the PAW spheres, which hold only part of it.", "columns": ["fs", "rise_Å", "kinetic_energy_eV", "the_cell's_potential_energy_eV", "pull_back_eV_per_Å", "moment_μB"], "rows": [[13.76, 0.57, 3.48, 0.69, 2.35, 0.0], [28.19, 1.07, 2.36, 1.5, 2.15, 0.0], [44.61, 1.53, 1.42, 2.12, 2.02, 0.0], [70.34, 2.02, 0.5, 2.8, 1.53, 0.0], [119.37, 2.51, 0.17, 3.15, -0.32, 0.0], [168.41, 3.01, 0.27, 3.0, 0.16, 0.0], [220.71, 3.51, 0.18, 3.25, 0.13, 0.0], [282.82, 4.02, 0.14, 3.46, 0.06, 0.0], [351.47, 4.51, 0.11, 3.25, 0.02, 0.0], [429.93, 5.01, 0.09, 3.34, -0.01, 0.0]], "hardest_pull_eV_per_Å": 2.35, "at_a_rise_of_Å": 0.57, "as_AlF_comes_clear": {"angle_from_the_normal_deg": 47, "kinetic_energy_of_its_sideways_motion_eV": 0.1, "kinetic_energy_of_its_rotation_and_vibration_eV": 0.05, "kinetic_energy_of_the_slab_eV": 0.79, "largest_move_of_an_atom_of_the_slab_Å": 2.42}}, "tests_of_the_method": {"The frozen removal energy in r²SCAN on a shifted 4×4 mesh": {"eV": 4.54, "difference_eV": -0.05, "difference_%": -1.1}}, "structure": {"about": "In Å, with atoms counted from 0.", "cell": [[9.77, 0.0, 0.0], [-4.885, 8.461, 0.0], [0.0, 0.0, 27.6]], "symbols": ["Al", "Al", "Al", "Al", "Al", "Al", "Al", "Al", "Al", "Al", "Al", "Al", "Al", "Al", "Al", "Al", "Al", "Al", "Al", "Al", "Al", "Al", "Al", "Al", "Al", "Al", "Al", "Al", "Al", "Al", "Al", "Al", "Al", "Al", "Al", "Al", "Al", "Al", "Al", "Al", "Al", "Al", "Al", "Al", "Al", "Al", "Al", "Al", "Al", "Al", "Al", "Al", "Al", "Al", "Al", "Al", "Al", "Al", "Al", "Al", "F", "F", "F", "F", "F", "F", "F", "F", "F"], "positions": [[-1.628, 2.82, 2.0], [-1.628, 5.64, 2.0], [-4.071, 7.051, 2.0], [0.814, 1.41, 2.0], [0.814, 4.23, 2.0], [3.256, 0.0, 2.0], [3.256, 2.82, 2.0], [3.256, 5.64, 2.0], [0.814, 7.051, 2.0], [5.699, 1.41, 2.0], [5.699, 4.23, 2.0], [8.141, 0.0, 2.0], [-0.814, 1.41, 4.303], [-0.814, 4.23, 4.303], [-3.256, 5.64, 4.303], [1.628, 0.0, 4.303], [1.628, 2.82, 4.303], [-0.814, 7.051, 4.303], [4.071, 1.41, 4.303], [4.071, 4.23, 4.303], [1.628, 5.64, 4.303], [6.513, 0.0, 4.303], [6.513, 2.82, 4.303], [4.071, 7.051, 4.303], [-0.014, -0.024, 6.643], [-0.011, 2.808, 6.668], [-2.493, 4.209, 6.655], [-2.473, 7.033, 6.655], [2.442, 1.408, 6.679], [-0.01, 5.61, 6.645], [4.876, -0.028, 6.657], [4.85, 2.82, 6.687], [2.451, 4.206, 6.719], [2.442, 7.014, 6.67], [7.305, 1.379, 6.659], [4.87, 5.618, 6.686], [-4.101, 7.059, 9.128], [0.799, 1.397, 9.004], [-1.652, 2.818, 8.997], [-1.607, 5.638, 8.975], [3.258, -0.007, 8.996], [0.839, 4.24, 9.021], [0.829, 7.04, 8.984], [5.686, 1.429, 9.033], [3.294, 2.874, 9.229], [3.269, 5.661, 9.139], [8.143, -0.023, 9.009], [5.686, 4.267, 9.155], [-3.203, 5.726, 11.336], [1.651, -0.008, 11.522], [-0.925, 1.443, 11.262], [-0.848, 4.26, 11.314], [-0.717, 6.952, 11.288], [1.465, 2.767, 11.357], [1.81, 5.608, 11.471], [6.592, -0.073, 11.31], [4.134, 1.203, 11.358], [2.615, 1.712, 14.203], [4.451, 4.617, 13.792], [6.456, 2.9, 11.455], [1.759, 0.285, 13.36], [5.56, 3.385, 13.061], [4.847, 5.391, 15.189], [-4.374, 5.767, 12.711], [2.982, 5.162, 12.915], [1.56, 2.744, 13.226], [4.022, 1.25, 13.238], [3.534, 3.261, 14.529], [2.327, 1.263, 15.753]], "held_atoms": [0, 1, 2, 3, 4, 5, 6, 7, 8, 9, 10, 11, 12, 13, 14, 15, 16, 17, 18, 19, 20, 21, 22, 23], "kicked_atoms": [54, 64], "direction_of_the_kick": [0, 0, 1], "moves_of_over_0.2_Å_by_the_end_of_the_trial_at_4.375_eV": {"Al 48": [0.22, -0.12, 0.01], "Al 49": [0.11, -0.14, 0.14], "Al 50": [0.15, -0.18, -0.07], "Al 53": [0.13, -0.15, -0.14], "Al 54": [0.16, 3.03, 5.76], "Al 56": [0.17, -0.08, -0.07], "Al 57": [0.3, 0.23, -0.06], "Al 58": [1.05, -0.6, 0.73], "F 60": [0.17, 0.28, 0.02], "F 61": [0.55, -0.37, 0.18], "F 62": [1.32, -1.87, 0.76], "F 63": [0.18, -0.26, 1.1], "F 64": [-2.13, 2.37, 4.05], "F 65": [0.56, 0.29, -0.22], "F 66": [0.24, 0.09, -0.03], "F 67": [0.29, 0.21, -0.01], "F 68": [0.45, 0.15, -0.06]}}, "run_times": ["r²SCAN relaxation in VASP (69 atoms): 748 s on 32 vCPUs (Intel Xeon).", "single point in VASP (r²SCAN), 9 runs (67 to 69 atoms): 162 to 2,653 s each on 32 vCPUs (AMD EPYC, Intel Xeon).", "single points of a free atom or molecule in VASP, in several spin states (r²SCAN), 6 runs (2 atoms): 34 to 42 s each on 16 vCPUs (AMD EPYC, Intel Xeon).", "a leg of a r²SCAN trajectory in VASP, 8 runs (69 atoms): 1,155 to 7,447 s each on 32 vCPUs (AMD EPYC).", "single points in VASP (r²SCAN, r²SCAN+rVV10, PBEsol, RPBE), 2 runs (67 to 69 atoms): 254 to 1,329 s each on 32 vCPUs (AMD EPYC, Intel Xeon).", "single points of a free atom or molecule in VASP, in several spin states (r²SCAN, r²SCAN+rVV10, PBEsol, RPBE) (2 atoms): 73 s on 16 vCPUs (AMD EPYC).", "r²SCAN single point in VASP, with Bader's charges by critic2 (69 atoms): 156 s on 32 vCPUs (AMD EPYC)."]}